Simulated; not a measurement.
{"formula": "Mn2NiGaC", "space_group": "P4/mmm", "property": "orbital make-up of the electronic states", "method": {"name": "r²SCAN, with Löwdin's projections of the states", "program": "our DFT code", "known_error": "In our tests on 61 crystals, our DFT code and VASP agreed within 0.05 eV on a centre and 1 point on a share nine times in ten, but another choice of orbitals often changes a share by 10 to 60% of itself, and typically moves a centre by 0.1 eV, or by 0.3 for an early metal's d and 0.7 for a metal's p."}, "notes": ["Our DFT code projects the states on free atoms' orbitals, made orthogonal by Löwdin's method, and our own script averages over energy, so counts and shares are approximate.", "A shell's centre is the mean energy of the middle 80% of its filled states, over all its element's atoms, and its marks are the means around their 10% and 90% points. Its count includes its share of the bonds, so a formally empty shell has one too.", "Energies are from the Fermi level, and states are counted down to −12 eV, or −17 for Ga 4s, Ga 4p and C 2p. A shell may have gaps between its marks, so its centre is a mean and needn't be a level. Weight in a distant band can pull a mark far out, and the centre too.", "Densities of states are of both spins, and are converged to about 5%, except beside narrow peaks and in dips. Those at the Fermi level are averaged over about 0.1 eV, so beside a steep edge they take in its tail.", "The rest of the states lies in shells that aren't named, such as most elements' outer s, or in no orbital, as between the atoms. Most metals' empty p shells aren't projected on, so their neighbours' counts and shares take in part of that weight.", "The remaining notes are on the crystal's structure and ground state.", "r²SCAN can give a metal moments that are too large, or that the real one lacks, and can choose the wrong order."], "structure": {"cell": {"a": 3.927, "c": 3.778}, "sites": [["Mn", "2e", 0, 0.5, 0.5], ["Ni", "1a", 0, 0, 0], ["Ga", "1c", 0.5, 0.5, 0], ["C", "1b", 0, 0, 0.5]], "relaxed_in": "r²SCAN", "starting_structure": "a calculated one from the Alexandria database"}, "values": {"filled_shells": {"Mn 3d": {"electrons_per_atom": 5.6, "centre_eV": -2.74, "lower_mark_eV": -5.3, "upper_mark_eV": -0.8}, "Ni 3d": {"electrons_per_atom": 8.7, "centre_eV": -2.23, "lower_mark_eV": -4.6, "upper_mark_eV": -0.7}, "Ga 4s": {"electrons_per_atom": 1.3, "centre_eV": -7.29, "lower_mark_eV": -8.6, "upper_mark_eV": -3.0}, "Ga 4p": {"electrons_per_atom": 2.6, "centre_eV": -3.46, "lower_mark_eV": -6.9, "upper_mark_eV": -0.9}, "C 2p": {"electrons_per_atom": 3.6, "centre_eV": -5.09, "lower_mark_eV": -7.3, "upper_mark_eV": -1.7}}, "states_at_the_fermi_level_per_eV_per_atom": 0.42, "mean_states_per_eV_per_atom_in_ranges_from_the_fermi_level": {"−1.5 to 0 eV": 0.7, "−0.3 to 0 eV": 0.53, "0 to 0.3 eV": 0.32, "0 to 1.5 eV": 0.57}, "shares_at_the_fermi_level_percent": {"Mn 3d": 50, "Ni 3d": 25, "C 2p": 10, "Ga 4p": 7, "Ga 4s": 2, "the rest": 5}, "states_at_the_fermi_level_per_eV_per_atom_of_its_element": {"Mn 3d": 0.52, "Ni 3d": 0.53, "Ga 4s": 0.048, "Ga 4p": 0.15, "C 2p": 0.22}}, "ground_state": {"method": "r²SCAN", "program": "our DFT code", "energy_above_hull_meV_per_atom": 114, "magnetic_order": "antiferromagnetic"}, "notes_on_the_results": {"notes": ["Within 1.5 eV of the Fermi level the density of states, per eV and atom and averaged over about 0.1 eV, is highest (0.94) at +1.25 eV. Within 1.5 eV of the Fermi level it is lowest (0.19) at +0.30 eV."]}, "run_times": {"this_property": ["Our DFT code, r²SCAN single point with density of states (20 atoms, 7×7×7 k-mesh, 12×12×12 k-mesh for the density of states, spin-polarised): 1.9 min on 16 vCPUs (Intel Xeon)."]}}